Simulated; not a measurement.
{"formula": "KEuP4O12", "space_group": "P2_1/c", "property": "refractive index and optical absorption", "method": {"name": "r²SCAN by independent particles, moved to HSE06's gap, without excitons, local fields, phonons or spin–orbit coupling", "program": "dft", "known_error": "We have no test on magnets, and in our tests on 54 other crystals with direct gaps over 1.2 eV, it missed the refractive index measured below the gap by 3% on average."}, "notes": ["Spin–orbit coupling, which is left out, splits a partly filled f shell, and may change the gap and this spectrum markedly.", "The onsets share the error of HSE06's gap. We have no test on trivalent europium, whose empty 4f level may set the gap, and in our tests on three chalcogenides of divalent europium, whose gaps start from 4f levels, HSE06 was 1 to 1.5 eV narrower than the measured gap.", "The remaining notes are on the crystal's structure and ground state.", "r²SCAN puts Eu's filled 4f levels too high, which narrows the gap of a compound of divalent Eu or closes it, and its volume can be 5% too small. It also binds trivalent Eu too weakly, by about 0.6 eV for each Eu atom beyond its usual error, in our test against measurement.", "Beside the open 4f shell of trivalent Ce, Eu or Yb, the gap in r²SCAN usually opens at the 4f levels, and was 4 to 8 times too narrow in our tests on five oxides.", "r²SCAN can choose the wrong magnetic order, or give one to a crystal that really has none."], "caution": "Some of these results are doubtful; see the notes after them.", "structure": {"cell": {"a": 10.441, "b": 9.019, "c": 12.782, "beta": 125.74}, "sites": [["K", "4e", 0.2551, 0.0712, 0.045], ["Eu", "4e", 0.3147, 0.7272, 0.8135], ["P", "4e", 0.0175, 0.0231, 0.2664], ["P", "4e", 0.1971, 0.6038, 0.0179], ["P", "4e", 0.3173, 0.1702, 0.3575], ["P", "4e", 0.3843, 0.0958, 0.739], ["O", "4e", 0.0349, 0.5468, 0.8901], ["O", "4e", 0.0596, 0.5878, 0.7044], ["O", "4e", 0.142, 0.5913, 0.3155], ["O", "4e", 0.1469, 0.1535, 0.3298], ["O", "4e", 0.1621, 0.7059, 0.0897], ["O", "4e", 0.2609, 0.0525, 0.5915], ["O", "4e", 0.2728, 0.2083, 0.7491], ["O", "4e", 0.3022, 0.6548, 0.9824], ["O", "4e", 0.3612, 0.0318, 0.3218], ["O", "4e", 0.4214, 0.2381, 0.4875], ["O", "4e", 0.4242, 0.5357, 0.3236], ["O", "4e", 0.4832, 0.6809, 0.7445]], "relaxed_in": "r²SCAN", "starting_structure": "a measured one from the Crystallography Open Database"}, "values": {"refractive_index_at_long_wavelengths": 1.57, "electronic_permittivity": 2.46, "refractive_index_at_589_nm": 1.58, "refractive_index_at_589_nm_by_polarisation": {"at 61° from a": 1.57, "at 25° from c": 1.59, "along b": 1.59}, "birefringence_at_long_wavelengths": 0.023, "birefringence_at_589_nm": 0.028, "abbe_number": 51, "onset_of_direct_absorption_at_1_per_μm_eV": 3.73, "onset_above_band_gap_eV": 0.0, "onset_of_direct_absorption_at_10_per_μm_eV": 9.82, "direct_absorption_at_589_nm_per_μm": 0, "efficiency_of_an_ideal_solar_cell_0.5_μm_thick_by_direct_absorption_percent": 0.4}, "ground_state": {"method": "r²SCAN", "program": "dft", "energy_above_hull_meV_per_atom": 0, "magnetic_order": "ferromagnetic", "kind_of_order_is_decided_in_this_method": false}, "notes_on_the_results": {"notes": ["Every transition is moved up by 2.94 eV, which makes the least direct gap 3.73 eV, as in HSE06. That is also its band gap.", "The transition across r²SCAN's least direct gap, at Γ, is forbidden or nearly so: its Kane energy 2|p|²/m is under 0.01 eV. No transition at that point up to 3.0 eV higher has a mean Kane energy of 1 eV.", "The polarisations' onsets lie close together: their spread, from where one reaches 1 per μm to where all do, is 0.02 eV.", "Up to 11 eV, the mean ε₂, smoothed by 0.1 eV, has a peak of 0.36 at 3.9 eV.", "The shift exceeds the gap that it corrects, so the strength of the absorption near the edge is uncertain. Where that absorption is strong, the index is uncertain too, even at long wavelengths. In a magnet one shift for all transitions is crude, and those within an ion's own shell, which colour many such crystals, are missing. r²SCAN misplaces the f levels of Eu, so the transitions from or to them are unreliable.", "The remaining notes are on the crystal's structure and ground state.", "Its Eu has a moment of about 6 μB, which marks it as trivalent, or nearly so. The real trivalent ion has no moment in its ground state, since its orbital moment, which is left out here, cancels its spin. r²SCAN also puts its one empty majority-spin 4f level at or just above the Fermi level, which closes any real gap or makes it far too narrow.", "The magnetic order is undecided, since the lowest states are too close to rank with confidence."]}, "run_times": {"this_property": ["HSE06 single point with band energies (72 atoms, 6 k-points, bands at 6 k-points, spin-polarised): 2.4 min on 32 vCPUs (AMD EPYC).", "r²SCAN single point with independent-particle optics (72 atoms, 48 k-points, 506 bands, k·p interpolation between the k-points, spin-polarised): 4.8 min on 16 vCPUs (AMD EPYC).", "r²SCAN single point with independent-particle optics (72 atoms, 48 k-points, 1 k-point for the optics, 139 empty bands, spin-polarised): 11 min on 16 vCPUs (AMD EPYC).", "Together these used 5.5 vCPU-hours."]}}